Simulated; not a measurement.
{"formula": "In3AsSe2S", "space_group": "Pmn2_1", "property": "effective masses", "method": {"name": "r²SCAN+rVV10 without spin–orbit coupling or phonons, as the bare bands' conductivity masses, averaged over each edge's carriers at 300 K", "program": "The DFT code and BoltzTraP2 26.3.1"}, "notes": ["A carrier's mass is the harmonic mean over directions.", "The distance to the next band is the least at one k-point, among the states within 0.1 eV of the edge.", "Values are capped at 50 mₑ. A heavier mass is only rough, and the interpolation's noise can make it far too light.", "Coordinates of k are in the reciprocal axes of the conventional cell."], "caution": "Some of these results are doubtful; see the notes after them.", "structure": {"cell": {"a": 4.116, "b": 16.499, "c": 5.856}, "sites": [["In", "2a", 0, 0.0679, 0], ["In", "2a", 0, 0.5658, 0.0231], ["In", "2a", 0, 0.8007, 0.0222], ["As", "2a", 0, 0.9323, 0.7688], ["Se", "2a", 0, 0.4264, 0.8072], ["Se", "2a", 0, 0.6832, 0.7476], ["S", "2a", 0, 0.1975, 0.7792]], "relaxed_in": "r²SCAN+rVV10", "starting_structure": "a calculated one, made by putting other elements into a structure from the Materials Project or the Crystallography Open Database and relaxing it with the learned potential PET-OMat"}, "values": {"electron_mass_mₑ": 0.13, "electron_masses_by_direction_mₑ": {"along a": 0.11, "along c": 0.14, "along b": 0.16}, "electron_density_of_states_mass_mₑ": 0.13, "effective_density_of_conduction_states_at_300_K_per_cm3": 1.1e+18, "conduction_bottom_at": "Γ", "distance_to_the_next_conduction_band_eV": 1.0, "hole_mass_mₑ": 1.0, "hole_masses_by_direction_mₑ": {"along a": 0.4, "along c": 2.7, "along b": "over 50"}, "hole_density_of_states_mass_mₑ": 2.1, "effective_density_of_valence_states_at_300_K_per_cm3": 7.8e+19, "valence_top_at": "zone-boundary point k = (0, 0.5, 0)", "distance_to_the_next_valence_band_eV": 0.04}, "ground_state": {"method": "r²SCAN+rVV10", "program": "dft", "energy_above_hull_meV_per_atom": 36, "magnetic_order": "none"}, "notes_on_the_results": {"notes": ["The valence band comes within 0.02 eV of its top at Γ too.", "Holes, whose edge lies at the zone-boundary point k = (0, 0.5, 0): 0.40 mₑ along a, 2.67 along c and 240 along b, with a harmonic mean of 1.04. Their band comes within 0.02 eV of that edge at Γ, where the gap counts as direct. Their density-of-states mass, with all bands and valleys, is 2.13 mₑ. At the edge's own wavevector, the next band lies 0.04 eV lower. Among the states within 0.1 eV of the edge, that vertical distance is no smaller.", "The gap of these bands, 0.50 eV, is well under HSE06's with spin–orbit coupling, 1.01, so a light band's mass is probably too light.", "The remaining notes are on the crystal's structure and ground state.", "In r²SCAN+rVV10, a gap as narrow as this crystal's is often half the real one, or less."], "on_the_method": {"known_error": "These bands' gap is far from HSE06's, which our tests don't cover, and a light band's mass can then be off by a factor of two or more."}}, "run_times": {"this_property": ["r²SCAN+rVV10 single point with band energies, 6 runs (14 atoms, 72 k-points): from 16 s (bands at 36 k-points) to 65 s (bands at 320 k-points) on 16 vCPUs (AMD EPYC), summing to 4.1 min.", "r²SCAN+rVV10 single point with band energies (14 atoms, 72 k-points, bands at 1 k-point): 39 s on 4 vCPUs (AMD EPYC).", "BoltzTraP2, band interpolation and Boltzmann transport (14 atoms, 4 bands, 461 irreducible k-points): 10 s on 4 vCPUs (AMD EPYC).", "Together these used 69 vCPU-minutes."]}}